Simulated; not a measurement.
{"material": "amorphous C₅₈H₄₂ at 1.526 g/cm³", "nominal_atomic_percent": {"C": 58.0, "H": 42.0}, "how_its_cells_were_made": "Learned potentials (NEPs) cooled 6 melts of about 143 atoms (starting temperature 4000 K) at 8.8 K/ps, at the stated density. Of several coolings of each, the amorphous one of lowest energy was annealed by the learned potential PET-MAD. The amorphous ones were 6 from NEP89. VASP, in r²SCAN+rVV10 without spin, then relaxed each glass's atoms at 0 K. Springs hindered gas molecules from forming while it was hot. The density is an input. So fast a quench leaves far more dangling bonds than a real film has, and the composition may really crystallise or unmix.", "cells": 5, "density": {"method": "It's an input.", "g_per_cm3": 1.53}, "pressure": {"method": "The static pressure at that density, in r²SCAN+rVV10 by our DFT code.", "known_error": "It was within 1.5 GPa of VASP's in 19 films. It depends on the quench, and isn't a prediction of a deposited film's stress.", "gpa": 1.8}, "thermal_conductivity": {"method": "Calculated by the harmonic theory of Allen and Feldman, in r²SCAN+rVV10 without spin, by our plane-wave PAW DFT code. That relaxed each cell's atoms again at its volume, to 0.003 eV/Å, and found its force constants by perturbation theory, at 500 eV and the k-point (¼, ¼, ¼). They were interpolated to 4×4×4 wavevectors, with the long-ranged forces of the Born charges. Those forces are left out in cells 1, 2, 3 and 4, where the filled and empty levels at that k-point, which may be a defect's, lie within 0.5 eV, and the levels there are smeared by 0.05 eV. A mode's diffusivity sums its couplings to the others by the heat flux, and we gave that sum's delta function a Gaussian's standard deviation of 2.4 to 2.5 meV, which is four spacings of the lower half of the modes. The modes have Bose–Einstein statistics, and the structure is frozen at every temperature. Anharmonicity, the long free paths of sound waves, any electrons' heat and a film's interfaces are left out.", "known_error": "It failed its check, and can read far too low. For 17 films of silicon nitride, silicon and carbon at room temperature, it gave a median 0.7 of the measured value, and 0.4 to 1.0 for eight in ten. It told them apart no better than one constant does. Hydrogenated silicon came out at a third of the measured value, and a bulk diamond-like carbon at under a tenth. Three carbon films read 0.8 to 1.5 at room temperature, and 0.4 to 0.9 at 100 K.", "numerical_tests": "In tests on ten networks' cells, more k-points moved the value at 300 K by 1% or less, and the Born charges' forces by up to 3%. Twice the atoms raised silicon's by 11%. VASP's force constants, with our own sum, agreed within about 1% in one cell.", "cautions": ["Some of these results are doubtful; see the notes after them."], "at_300_k_w_per_m_k": 0.778, "its_standard_error_over_the_cells": 0.02, "by_cell_at_300_k_w_per_m_k": {"1": 0.761, "2": 0.726, "3": 0.824, "4": 0.845, "5": 0.735}, "thermal_diffusivity_at_300_k_mm2_per_s": 0.479, "by_temperature_w_per_m_k": {"100 K": 0.318, "150 K": 0.464, "200 K": 0.588, "250 K": 0.691, "300 K": 0.778, "400 K": 0.911, "500 K": 1.0, "600 K": 1.07}, "notes_on_the_results": {"cautions": ["In cell 4, some interpolated modes away from Γ are imaginary, and are left out."]}}, "minimum_thermal_conductivity": {"method": "Cahill and Pohl's formula, for comparison, with the speeds of sound from Voigt's averages of VASP's r²SCAN+rVV10 elastic constants. For those a learned potential proposed how the ions follow a strain.", "known_error": "For 17 films, the value at 300 K was a median 0.75 of the measured one, and 0.55 to 1.5 for eight in ten. It told them apart no better than one constant does.", "longitudinal_and_transverse_speeds_km_per_s": [7.25, 3.97], "at_300_k_w_per_m_k": 1.6, "at_high_temperature_w_per_m_k": 2.1}, "thermodynamics": {"method": "Our harmonic sums over the same r²SCAN+rVV10 modes of our DFT code, at constant volume.", "known_error": "They weren't checked against measurements. They leave out anharmonicity, expansion, the glass transition and the configurational entropy.", "heat_capacity_j_per_g_k": {"100 K": 0.312, "150 K": 0.498, "200 K": 0.684, "250 K": 0.874, "300 K": 1.06, "400 K": 1.42, "500 K": 1.73, "600 K": 1.98}, "vibrational_entropy_at_300_k_j_per_k_and_mole_of_atoms": 6.58, "zero_point_energy_mev_per_atom": 223.0}, "vibrations": {"method": "Our sums over the same harmonic r²SCAN+rVV10 modes and Allen–Feldman diffusivities of our DFT code, with the cells pooled. A participation ratio is 1 where all atoms share a mode's energy equally.", "known_error": "They weren't checked against measurements. In four cells of various glasses, VASP's wavenumbers agreed within about 5 cm⁻¹ (root mean square). So small a cell describes the lowest band poorly, and overstates a localised mode's participation ratio.", "columns": ["per cent of the modes", "their mean diffusivity in mm²/s", "per cent of the conductivity at 300 K", "their mean participation ratio at Γ", "per cent of the infrared intensity at Γ, by the Born charges of cell 5"], "by_wavenumber_per_cm": {"0 to 200": [7.8, 0.715, 36.0, 0.27, 0.7], "200 to 400": [10.0, 0.543, 30.2, 0.32, 4.3], "400 to 600": [9.0, 0.462, 17.5, 0.34, 4.8], "600 to 800": [9.1, 0.382, 10.0, 0.29, 8.7], "800 to 1000": [11.2, 0.187, 3.6, 0.19, 16.4], "1000 to 1200": [9.9, 0.143, 1.4, 0.19, 10.4], "1200 to 1400": [14.2, 0.122, 0.9, 0.18, 15.2], "1400 to 1600": [12.3, 0.082, 0.3, 0.15, 25.2], "1600 to 1800": [2.4, 0.034, 0.0, 0.06, 4.0], "2800 to 3000": [1.6, 0.002, 0.0, 0.01, 1.5], "3000 to 3200": [10.6, 0.004, 0.0, 0.02, 7.9], "3200 to 3400": [1.7, 0.002, 0.0, 0.01, 0.9]}}, "notes_on_the_results": {"remarks": ["At this density 1 of the 6 melts ended with a large hole, or with no network that runs through the cell in all three directions, and is left out.", "The cells together hold free molecules, which a real film might lose: 1 C2H6, 1 C4H8."]}, "run_times": ["r²SCAN+rVV10 relaxation, perturbation theory and Allen–Feldman sums in our DFT code, 4 runs (142 to 143 atoms): 619 to 703 s each on 16 vCPUs (AMD EPYC).", "r²SCAN+rVV10 relaxation, perturbation theory with a field and Allen–Feldman sums in our DFT code (143 atoms): 777 s on 16 vCPUs (AMD EPYC)."]}